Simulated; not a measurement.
{"formula": "BaTiO3", "space_group": "P4mm", "property": "the elastic constants, and the bulk, shear and Young's moduli", "method": {"name": "small strains, starting from the crystal as relaxed in AM05", "program": "VASP 6.6.1", "run_in": "AM05", "as_run": ["VASP strained the relaxed crystal, in AM05."], "in_general": "The cell is strained slightly along each independent direction, its atoms are relaxed, and the elastic constants are read from the stresses, in the ground state's own method and magnetic order. The moduli are Hill's means for a dense polycrystal at 0 K. They say how a perfect crystal gives at first, and nothing of when it yields or breaks. Our DFT code, VASP or ABINIT gives the forces and stresses, and our own scripts fit the constants to them. Outside our DFT code they also relax the atoms, and they correct VASP's stress for its cutoff."}, "notes": ["VASP strained the relaxed crystal, in AM05."], "caution": "Some of these results are doubtful; see the notes after them.", "structure": {"cell": {"a": 3.955, "c": 4.086}, "sites": [["Ba", "1a", 0, 0, 0], ["Ti", "1b", 0.5, 0.5, 0.483], ["O", "1b", 0.5, 0.5, 0.0377], ["O", "2c", 0.5, 0, 0.5233]], "relaxed_in": "AM05", "starting_structure": "a measured one from the Crystallography Open Database"}, "values": {"bulk_modulus_in_GPa": null, "shear_modulus_in_GPa": null, "Young's_modulus_in_GPa": null}, "notes_on_the_results": {"notes": ["Stiffness: no reliable result. Two cells with opposite strains lie on average 0.62 meV per atom lower than they would if their stress were linear in the strain, so the stresses give no reliable elastic constants. That happens where the atoms are about to shift off their places, and any strain of that kind tips them.", "A linear fit to the stresses all the same gives, in GPa, C₁₁ = 286, C₁₂ = 107, C₁₃ = 84.5, C₃₃ = 118, C₄₄ = 78.5, C₆₆ = 122 (atoms relaxed under strains of about 1%, x along a and y in the plane of a and b). Hill's mean of those gives a bulk modulus of 124 GPa and a shear modulus of 77.2 GPa. These numbers may be far off, and don't count as results."]}, "run_times": {"this_calculation": ["The learned potential PET-OMat, finite-difference Hessian to precondition DFT's relaxation, 5 runs (5 atoms): 7 to 10 s each on 4 vCPUs (AMD EPYC), summing to 41 s.", "VASP, AM05 relaxation in a fixed cell for the elastic constants, 5 runs (5 atoms, 288 k-points): from 34 s (2 steps) to 4.8 min (14 steps) on 16 vCPUs, summing to 11 min.", "Together these used 3.0 vCPU-hours."]}}